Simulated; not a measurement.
{"formula": "VSe5", "space_group": "Cmcm", "property": "band gap", "method": {"name": "HSE06, without phonons or spin–orbit coupling", "program": "dft", "known_error": "In our tests HSE06 left no gap in two magnets that are measured to have one of about 1 eV or more."}, "notes": ["The calculation keeps the crystal's symmetry, so it could miss a gap that needs orbitals or charges to order, or atoms to pair.", "The remaining notes are on the crystal's structure and ground state.", "r²SCAN+rVV10 can give a metal moments that are too large, or that the real one lacks, and can choose the wrong order."], "caution": "The crystal's structure or ground state is in some doubt; see the notes after the results.", "values": {"band_gap_eV": 0.0}, "structure": {"cell": {"a": 3.553, "b": 13.451, "c": 11.981}, "sites": [["V", "4c", 0, 0.1847, 0.25], ["Se", "4c", 0, 0.8238, 0.25], ["Se", "8f", 0, 0.2842, 0.0661], ["Se", "8f", 0, 0.4289, 0.6546]], "relaxed_in": "r²SCAN+rVV10", "starting_structure": "a calculated one from the Alexandria database"}, "ground_state": {"method": "r²SCAN+rVV10", "program": "dft", "energy_above_hull_meV_per_atom": 15, "band_gap_eV": 0.0, "magnetic_order": "antiferromagnetic"}, "notes_on_the_results": {"notes": ["The valence and conduction bands overlap, by at least 0.17 eV.", "The remaining notes are on the crystal's structure and ground state.", "In its magnetic order, a distortion shifts atoms by up to 0.02 Å, which is averaged out in the structure that is given.", "The ground state's bands, in r²SCAN+rVV10, touch or overlap only slightly, and that functional can close a real gap."]}, "run_times": {"this_property": ["HSE06 single point with band energies, 2 runs (48 atoms, 4 k-points, bands at 3 k-points, spin-polarised): 20 to 38 min each on 32 vCPUs (AMD EPYC).", "PBEsol+U single point, 6 runs (48 atoms, 3 k-points, spin-polarised): 79 s to 3.3 min each on 4 vCPUs (Intel Xeon), summing to 14 min.", "PBEsol+U search for the lowest filling of the orbitals (48 atoms, 3 k-points, spin-polarised, light settings): 4.4 min on 4 vCPUs (Intel Xeon).", "Together these used 32 vCPU-hours."]}}